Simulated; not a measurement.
{"formula": "C8H13N3O5", "space_group": "P2_1", "property": "orbital make-up of the electronic states", "method": {"name": "r²SCAN+rVV10, with Löwdin's projections of the states", "program": "our DFT code", "known_error": "In our tests on 61 crystals, our DFT code and VASP agreed within 0.05 eV on a centre and 1 point on a share nine times in ten, but another choice of orbitals often changes a share by 10 to 60% of itself, and typically moves a centre by 0.1 eV, or by 0.3 for an early metal's d and 0.7 for a metal's p."}, "notes": ["Our DFT code projects the states on free atoms' orbitals, made orthogonal by Löwdin's method, and our own script averages over energy, so counts and shares are approximate.", "A shell's centre is the mean energy of the middle 80% of its filled states, over all its element's atoms, and its marks are the means around their 10% and 90% points. Its count includes its share of the bonds, so a formally empty shell has one too.", "Energies are from the valence-band top, and states are counted down to −12 eV. A shell may have gaps between its marks, so its centre is a mean and needn't be a level. Weight in a distant band can pull a mark far out, and the centre too.", "The shares of the highest filled and the lowest empty state are means over any states that are degenerate with them. Those within 0.3 eV can differ, since a flatter band nearby can outweigh that state.", "The rest of the states lies in shells that aren't named, such as most elements' outer s, or in no orbital, as between the atoms.", "The remaining notes are on the crystal's structure and ground state.", "In a crystal of molecules, the gap in r²SCAN+rVV10 was typically 35 to 45% narrower than by G₀W₀ in our tests."], "caution": "Some of these results are doubtful; see the notes after them.", "values": {"filled_shells": {"C 2p": {"electrons_per_atom": 2.5, "centre_eV": -5.55, "lower_mark_eV": -9.5, "upper_mark_eV": -2.2}, "H 1s": {"electrons_per_atom": 0.6, "centre_eV": -5.56, "lower_mark_eV": -10.0, "upper_mark_eV": -1.9}, "O 2p": {"electrons_per_atom": 4.7, "centre_eV": -3.54, "lower_mark_eV": -8.0, "upper_mark_eV": -0.8}, "N 2p": {"electrons_per_atom": 3.4, "centre_eV": -5.61, "lower_mark_eV": -10.6, "upper_mark_eV": -0.5}}, "shares_within_0.3_eV_of_the_valence_band_top_percent": {"N 2p": 59, "O 2p": 31, "C 2p": 5, "H 1s": 1, "the rest": 4}, "shares_within_0.3_eV_of_the_conduction_band_bottom_percent": {"C 2p": 50, "O 2p": 22, "N 2p": 15, "H 1s": 3, "the rest": 10}, "shares_of_the_highest_filled_state_percent": {"N 2p": 58, "O 2p": 32, "C 2p": 5, "H 1s": 1, "the rest": 4}, "shares_of_the_lowest_empty_state_percent": {"C 2p": 45, "O 2p": 19, "N 2p": 13, "H 1s": 7, "the rest": 16}}, "structure": {"cell": {"a": 9.516, "b": 5.409, "c": 9.891, "beta": 107.26}, "sites": [["C", "2a", 0.075, 0, 0.1663], ["C", "2a", 0.1789, 0.42, 0.4769], ["C", "2a", 0.2299, 0.1028, 0.0101], ["C", "2a", 0.262, 0.3274, 0.624], ["C", "2a", 0.2807, 0.5762, 0.419], ["C", "2a", 0.2806, 0.7697, 0.1939], ["C", "2a", 0.3266, 0.5471, 0.7183], ["C", "2a", 0.4248, 0.6887, 0.6494], ["H", "2a", -0.0067, 0.7735, 0.2965], ["H", "2a", 0.0853, 0.531, 0.484], ["H", "2a", 0.1377, 0.2637, 0.4065], ["H", "2a", 0.1331, 0.095, 0.9182], ["H", "2a", 0.1941, 0.0138, 0.6928], ["H", "2a", 0.1615, 0.6535, 0.796], ["H", "2a", 0.2577, 0.2948, 0.0402], ["H", "2a", 0.3215, 0.0122, -0.0146], ["H", "2a", 0.3537, 0.2093, 0.6188], ["H", "2a", 0.3691, 0.4625, 0.4013], ["H", "2a", 0.3927, 0.4816, 0.8225], ["H", "2a", 0.4703, 0.8523, 0.7114], ["H", "2a", 0.515, 0.5685, 0.6415], ["O", "2a", 0.0267, 0.6439, 0.8862], ["O", "2a", 0.1667, 0.1903, 0.6824], ["O", "2a", 0.2144, 0.7121, 0.7306], ["O", "2a", 0.344, 0.7756, 0.5114], ["O", "2a", 0.395, 0.6885, 0.18], ["N", "2a", 0.0869, 0.8417, 0.2756], ["N", "2a", 0.2002, 0.9687, 0.125], ["N", "2a", 0.2041, 0.6789, 0.2829]], "relaxed_in": "r²SCAN+rVV10", "starting_structure": "a measured one from the Crystallography Open Database"}, "ground_state": {"method": "r²SCAN+rVV10", "program": "our DFT code", "energy_above_hull_meV_per_atom": 217, "magnetic_order": "none"}, "notes_on_the_results": {"notes": ["What a shell has below the lowest energy that is counted, as in the 2s bands of N, O and F, is left out, so its count can be short. That limit may run through a band here, so the marks and centres of H 1s and N 2p may depend on it.", "The remaining notes are on the crystal's structure and ground state.", "Its volume ends 6% smaller than in the measured structure from which it began. The calculation leaves out thermal and zero-point expansion."]}, "run_times": {"this_property": ["Our DFT code, r²SCAN+rVV10 single point with density of states (58 atoms, 45 k-points, 360-point k-mesh for the density of states): 2.1 min on 16 vCPUs (AMD EPYC)."]}}